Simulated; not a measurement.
{"formula": "Sr3Au4In7", "space_group": "C2/m", "property": "Bader charges", "method": {"name": "r²SCAN, with Bader's analysis of the density", "program": "our DFT code", "known_error": "In our tests on over 100 crystals, our DFT code's and VASP's mean charges of an element differed by 0.01 e in the median, and by about 0.3 e at most, in perchlorates, where our DFT code's match a calculation with all the electrons."}, "notes": ["Sites are numbered by element in the order of the structure's list, and are given only where an element's atoms differ by 0.05 e or more.", "A Bader charge is not an oxidation state: in a salt it's usually smaller, and in an alloy it also counts how the atoms share the space.", "Our own script averages the atoms' charges, and gives any maximum of the density on a bond between two like atoms of a non-metal or metalloid to those atoms.", "Electrons between the atoms, as in an electride, count as an atom's unless the density has a maximum there.", "The values leave out spin–orbit coupling."], "values": {"mean_charges_e": {"Sr": 1.4, "Au": -1.23, "In": 0.1}, "charges_of_unlike_sites_e": {"Sr1": 1.46, "Sr2": 1.37, "Au1": -1.18, "Au2": -1.27, "In1": -0.15, "In2": 0.1, "In3": 0.25, "In4": 0.08}, "mean_basin_volumes_Å3": {"Sr": 19.6, "Au": 29.7, "In": 24.6}}, "structure": {"cell": {"a": 17.37, "b": 4.653, "c": 10.581, "beta": 125.13}, "sites": [["Sr", "2a", 0, 0, 0], ["Sr", "4i", 0.307, 0, 0.3019], ["Au", "4i", 0.1238, 0, 0.8443], ["Au", "4i", 0.3396, 0, 0.7251], ["In", "2c", 0, 0, 0.5], ["In", "4i", 0.1575, 0, 0.4253], ["In", "4i", 0.3222, 0, 0.9722], ["In", "4i", 0.4962, 0, 0.7087]], "relaxed_in": "r²SCAN", "starting_structure": "a calculated one from the Alexandria database"}, "ground_state": {"method": "r²SCAN", "program": "our DFT code", "energy_above_hull_meV_per_atom": 12, "magnetic_order": "none"}, "run_times": {"this_property": ["Our DFT code, r²SCAN single point with Bader charges (14 atoms, 288 k-points): 22 s on 16 vCPUs (AMD EPYC)."]}}